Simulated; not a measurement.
{"series": "dissociative adsorption, as the crystal changes (reaction: SiH₄(g) → SiH₃* + H*; face: (110); cover of the other sites: H; site: two bonded surface atoms)", "what_changes": "the crystal", "about": "These values are gathered from the members' own records, and the series may have further members that aren't given here. A pair of members is compared in the methods that have both. The methods disagree on it if two put it in opposite orders, each by more than any stated margin, and it's otherwise too close to tell if one is within that margin. Signs are counted likewise. A percentage is null where the mean size is within the margin. Agreement between methods doesn't show that they're right.", "quantities": [{"quantity": "the barrier from the lowest earlier minimum on the surface to the saddle, in eV", "methods_and_checks": ["Plane-wave PAW DFT on slabs in the DFT code, with no zero-point terms. A learned potential proposed the structures, r²SCAN+rVV10 converged them, and any other method is a single point on those. This sort of step missed our check against measurements. Against 3 measured activation energies of hydrides' and HCl's sticking on Si(001) and Ge(001), with zero-point terms added and the lowest of our mechanisms for each, r²SCAN+rVV10 was off by 0.33 eV on average (98% of their mean size), and too low in each. On the same structures the error was 0.26 eV (77%) in HSE06-D3(BJ), 0.21 eV (62%) in rev-vdW-DF2, 0.19 eV (57%) in RPBE. An apparent activation energy of sticking is only a rough measure of the saddle's energy from the gas. RPBE has no dispersion term, so can put a state that dispersion binds, as it does a large adsorbed molecule, far too high. The methods' agreement is therefore also counted without it. A value “on a cluster” is a hybrid's on the slab, corrected to the named method on a cluster that is cut from it, and so isn't independent of that hybrid's."], "members": [{"member": "Ge, at two bonded surface atoms (bare Ge and bare Ge)", "r²SCAN+rVV10": 0.71, "CCSD(T) on a cluster": 0.89, "HSE06-D3(BJ)": 0.79, "rev-vdW-DF2": 0.87, "RPBE": 0.85, "ωB97M-V on a cluster": 0.93}, {"member": "Si, at two bonded surface atoms (bare Si and bare Si)", "r²SCAN+rVV10": 0.33, "CCSD(T) on a cluster": 0.47, "HSE06-D3(BJ)": 0.36, "rev-vdW-DF2": 0.42, "RPBE": 0.34, "ωB97M-V on a cluster": 0.48}], "agreement": {"margin": 0.03, "all methods but CCSD(T) on a cluster and RPBE and ωB97M-V on a cluster": {"on_each_member's_sign": {"agree": 2, "disagree": 0}, "on_each_pair's_order": {"agree": 1, "disagree": 0}}, "all methods": {"on_each_member's_sign": {"agree": 2, "disagree": 0}, "on_each_pair's_order": {"agree": 1, "disagree": 0}}, "HSE06-D3(BJ) against r²SCAN+rVV10": {"on_each_member's_sign": {"agree": 2, "disagree": 0}, "on_each_pair's_order": {"agree": 1, "disagree": 0}, "mean_difference": 0.055, "mean_absolute_difference_as_percent_of_the_mean_size": 10.6, "mean_absolute_difference_in_changes_between_members_as_percent_of_their_mean_size": 13.2}, "rev-vdW-DF2 against r²SCAN+rVV10": {"on_each_member's_sign": {"agree": 2, "disagree": 0}, "on_each_pair's_order": {"agree": 1, "disagree": 0}, "mean_difference": 0.125, "mean_absolute_difference_as_percent_of_the_mean_size": 24.0, "mean_absolute_difference_in_changes_between_members_as_percent_of_their_mean_size": 18.4}, "CCSD(T) on a cluster against r²SCAN+rVV10": {"on_each_member's_sign": {"agree": 2, "disagree": 0}, "on_each_pair's_order": {"agree": 1, "disagree": 0}, "mean_difference": 0.16, "mean_absolute_difference_as_percent_of_the_mean_size": 30.8, "mean_absolute_difference_in_changes_between_members_as_percent_of_their_mean_size": 10.5}, "RPBE against r²SCAN+rVV10": {"on_each_member's_sign": {"agree": 2, "disagree": 0}, "on_each_pair's_order": {"agree": 1, "disagree": 0}, "mean_difference": 0.075, "mean_absolute_difference_as_percent_of_the_mean_size": 14.4, "mean_absolute_difference_in_changes_between_members_as_percent_of_their_mean_size": 34.2}, "ωB97M-V on a cluster against r²SCAN+rVV10": {"on_each_member's_sign": {"agree": 2, "disagree": 0}, "on_each_pair's_order": {"agree": 1, "disagree": 0}, "mean_difference": 0.185, "mean_absolute_difference_as_percent_of_the_mean_size": 35.6, "mean_absolute_difference_in_changes_between_members_as_percent_of_their_mean_size": 18.4}}}, {"quantity": "the largest rise on the whole way from the reactants to the products, any desorption included, in eV", "methods_and_checks": ["Plane-wave PAW DFT on slabs in the DFT code, with no zero-point terms. A learned potential proposed the structures, r²SCAN+rVV10 converged them, and any other method is a single point on those. This sort of step missed our check against measurements. Against 3 measured activation energies of hydrides' and HCl's sticking on Si(001) and Ge(001), with zero-point terms added and the lowest of our mechanisms for each, r²SCAN+rVV10 was off by 0.33 eV on average (98% of their mean size), and too low in each. On the same structures the error was 0.26 eV (77%) in HSE06-D3(BJ), 0.21 eV (62%) in rev-vdW-DF2, 0.19 eV (57%) in RPBE. An apparent activation energy of sticking is only a rough measure of the saddle's energy from the gas. RPBE has no dispersion term, so can put a state that dispersion binds, as it does a large adsorbed molecule, far too high. The methods' agreement is therefore also counted without it. A value “on a cluster” is a hybrid's on the slab, corrected to the named method on a cluster that is cut from it, and so isn't independent of that hybrid's."], "members": [{"member": "Ge, at two bonded surface atoms (bare Ge and bare Ge)", "r²SCAN+rVV10": 0.71, "CCSD(T) on a cluster": 0.89, "HSE06-D3(BJ)": 0.79, "rev-vdW-DF2": 0.87, "RPBE": 1.03, "ωB97M-V on a cluster": 0.93}, {"member": "Si, at two bonded surface atoms (bare Si and bare Si)", "r²SCAN+rVV10": 0.33, "CCSD(T) on a cluster": 0.47, "HSE06-D3(BJ)": 0.36, "rev-vdW-DF2": 0.42, "RPBE": 0.48, "ωB97M-V on a cluster": 0.48}], "agreement": {"margin": 0.03, "all methods but CCSD(T) on a cluster and RPBE and ωB97M-V on a cluster": {"on_each_member's_sign": {"agree": 2, "disagree": 0}, "on_each_pair's_order": {"agree": 1, "disagree": 0}}, "all methods": {"on_each_member's_sign": {"agree": 2, "disagree": 0}, "on_each_pair's_order": {"agree": 1, "disagree": 0}}, "HSE06-D3(BJ) against r²SCAN+rVV10": {"on_each_member's_sign": {"agree": 2, "disagree": 0}, "on_each_pair's_order": {"agree": 1, "disagree": 0}, "mean_difference": 0.055, "mean_absolute_difference_as_percent_of_the_mean_size": 10.6, "mean_absolute_difference_in_changes_between_members_as_percent_of_their_mean_size": 13.2}, "rev-vdW-DF2 against r²SCAN+rVV10": {"on_each_member's_sign": {"agree": 2, "disagree": 0}, "on_each_pair's_order": {"agree": 1, "disagree": 0}, "mean_difference": 0.125, "mean_absolute_difference_as_percent_of_the_mean_size": 24.0, "mean_absolute_difference_in_changes_between_members_as_percent_of_their_mean_size": 18.4}, "CCSD(T) on a cluster against r²SCAN+rVV10": {"on_each_member's_sign": {"agree": 2, "disagree": 0}, "on_each_pair's_order": {"agree": 1, "disagree": 0}, "mean_difference": 0.16, "mean_absolute_difference_as_percent_of_the_mean_size": 30.8, "mean_absolute_difference_in_changes_between_members_as_percent_of_their_mean_size": 10.5}, "RPBE against r²SCAN+rVV10": {"on_each_member's_sign": {"agree": 2, "disagree": 0}, "on_each_pair's_order": {"agree": 1, "disagree": 0}, "mean_difference": 0.235, "mean_absolute_difference_as_percent_of_the_mean_size": 45.2, "mean_absolute_difference_in_changes_between_members_as_percent_of_their_mean_size": 44.7}, "ωB97M-V on a cluster against r²SCAN+rVV10": {"on_each_member's_sign": {"agree": 2, "disagree": 0}, "on_each_pair's_order": {"agree": 1, "disagree": 0}, "mean_difference": 0.185, "mean_absolute_difference_as_percent_of_the_mean_size": 35.6, "mean_absolute_difference_in_changes_between_members_as_percent_of_their_mean_size": 18.4}}}, {"quantity": "the saddle's energy from the gas, in eV", "methods_and_checks": ["Plane-wave PAW DFT on slabs in the DFT code, with no zero-point terms. A learned potential proposed the structures, r²SCAN+rVV10 converged them, and any other method is a single point on those. This sort of step missed our check against measurements. Against 3 measured activation energies of hydrides' and HCl's sticking on Si(001) and Ge(001), with zero-point terms added and the lowest of our mechanisms for each, r²SCAN+rVV10 was off by 0.33 eV on average (98% of their mean size), and too low in each. On the same structures the error was 0.26 eV (77%) in HSE06-D3(BJ), 0.21 eV (62%) in rev-vdW-DF2, 0.19 eV (57%) in RPBE. An apparent activation energy of sticking is only a rough measure of the saddle's energy from the gas. RPBE has no dispersion term, so can put a state that dispersion binds, as it does a large adsorbed molecule, far too high. The methods' agreement is therefore also counted without it. A value “on a cluster” is a hybrid's on the slab, corrected to the named method on a cluster that is cut from it, and so isn't independent of that hybrid's."], "members": [{"member": "Ge, at two bonded surface atoms (bare Ge and bare Ge)", "r²SCAN+rVV10": 0.42, "CCSD(T) on a cluster": 0.57, "HSE06-D3(BJ)": 0.36, "rev-vdW-DF2": 0.63, "RPBE": 1.03, "ωB97M-V on a cluster": 0.56}, {"member": "Si, at two bonded surface atoms (bare Si and bare Si)", "r²SCAN+rVV10": -0.03, "CCSD(T) on a cluster": 0.15, "HSE06-D3(BJ)": -0.1, "rev-vdW-DF2": 0.09, "RPBE": 0.48, "ωB97M-V on a cluster": 0.08}], "agreement": {"margin": 0.03, "all methods but CCSD(T) on a cluster and RPBE and ωB97M-V on a cluster": {"on_each_member's_sign": {"agree": 1, "disagree": 1}, "on_each_pair's_order": {"agree": 1, "disagree": 0}}, "all methods": {"on_each_member's_sign": {"agree": 1, "disagree": 1}, "on_each_pair's_order": {"agree": 1, "disagree": 0}}, "HSE06-D3(BJ) against r²SCAN+rVV10": {"on_each_member's_sign": {"agree": 1, "disagree": 0, "too_close_to_tell": 1}, "on_each_pair's_order": {"agree": 1, "disagree": 0}, "mean_difference": -0.065, "mean_absolute_difference_as_percent_of_the_mean_size": 28.9, "mean_absolute_difference_in_changes_between_members_as_percent_of_their_mean_size": 2.2}, "rev-vdW-DF2 against r²SCAN+rVV10": {"on_each_member's_sign": {"agree": 1, "disagree": 0, "too_close_to_tell": 1}, "on_each_pair's_order": {"agree": 1, "disagree": 0}, "mean_difference": 0.165, "mean_absolute_difference_as_percent_of_the_mean_size": 73.3, "mean_absolute_difference_in_changes_between_members_as_percent_of_their_mean_size": 20.0}, "CCSD(T) on a cluster against r²SCAN+rVV10": {"on_each_member's_sign": {"agree": 1, "disagree": 0, "too_close_to_tell": 1}, "on_each_pair's_order": {"agree": 1, "disagree": 0}, "mean_difference": 0.165, "mean_absolute_difference_as_percent_of_the_mean_size": 73.3, "mean_absolute_difference_in_changes_between_members_as_percent_of_their_mean_size": 6.7}, "RPBE against r²SCAN+rVV10": {"on_each_member's_sign": {"agree": 1, "disagree": 0, "too_close_to_tell": 1}, "on_each_pair's_order": {"agree": 1, "disagree": 0}, "mean_difference": 0.56, "mean_absolute_difference_as_percent_of_the_mean_size": 248.9, "mean_absolute_difference_in_changes_between_members_as_percent_of_their_mean_size": 22.2}, "ωB97M-V on a cluster against r²SCAN+rVV10": {"on_each_member's_sign": {"agree": 1, "disagree": 0, "too_close_to_tell": 1}, "on_each_pair's_order": {"agree": 1, "disagree": 0}, "mean_difference": 0.125, "mean_absolute_difference_as_percent_of_the_mean_size": 55.6, "mean_absolute_difference_in_changes_between_members_as_percent_of_their_mean_size": 6.7}}}, {"quantity": "the adsorption energy, in eV", "methods_and_checks": ["Plane-wave PAW DFT on slabs in the DFT code, with no zero-point terms. A learned potential proposed the structures, r²SCAN+rVV10 converged them, and any other method is a single point on those. This sort of step missed our check against measurements. Against 3 measured activation energies of hydrides' and HCl's sticking on Si(001) and Ge(001), with zero-point terms added and the lowest of our mechanisms for each, r²SCAN+rVV10 was off by 0.33 eV on average (98% of their mean size), and too low in each. On the same structures the error was 0.26 eV (77%) in HSE06-D3(BJ), 0.21 eV (62%) in rev-vdW-DF2, 0.19 eV (57%) in RPBE. An apparent activation energy of sticking is only a rough measure of the saddle's energy from the gas. RPBE has no dispersion term, so can put a state that dispersion binds, as it does a large adsorbed molecule, far too high. The methods' agreement is therefore also counted without it. A value “on a cluster” is a hybrid's on the slab, corrected to the named method on a cluster that is cut from it, and so isn't independent of that hybrid's."], "members": [{"member": "Ge, at two bonded surface atoms (bare Ge and bare Ge)", "r²SCAN+rVV10": -0.29, "CCSD(T) on a cluster": -0.33, "HSE06-D3(BJ)": -0.42, "rev-vdW-DF2": -0.25, "RPBE": 0.18, "ωB97M-V on a cluster": -0.38}, {"member": "Si, at two bonded surface atoms (bare Si and bare Si)", "r²SCAN+rVV10": -0.36, "CCSD(T) on a cluster": -0.32, "HSE06-D3(BJ)": -0.46, "rev-vdW-DF2": -0.33, "RPBE": 0.14, "ωB97M-V on a cluster": -0.4}], "agreement": {"margin": 0.03, "all methods but CCSD(T) on a cluster and RPBE and ωB97M-V on a cluster": {"on_each_member's_sign": {"agree": 2, "disagree": 0}, "on_each_pair's_order": {"agree": 1, "disagree": 0}}, "all methods": {"on_each_member's_sign": {"agree": 0, "disagree": 2}, "on_each_pair's_order": {"agree": 0, "disagree": 0, "too_close_to_tell": 1}}, "HSE06-D3(BJ) against r²SCAN+rVV10": {"on_each_member's_sign": {"agree": 2, "disagree": 0}, "on_each_pair's_order": {"agree": 1, "disagree": 0}, "mean_difference": -0.115, "mean_absolute_difference_as_percent_of_the_mean_size": 35.4, "mean_absolute_difference_in_changes_between_members_as_percent_of_their_mean_size": 42.9}, "rev-vdW-DF2 against r²SCAN+rVV10": {"on_each_member's_sign": {"agree": 2, "disagree": 0}, "on_each_pair's_order": {"agree": 1, "disagree": 0}, "mean_difference": 0.035, "mean_absolute_difference_as_percent_of_the_mean_size": 10.8, "mean_absolute_difference_in_changes_between_members_as_percent_of_their_mean_size": 14.3}, "CCSD(T) on a cluster against r²SCAN+rVV10": {"on_each_member's_sign": {"agree": 2, "disagree": 0}, "on_each_pair's_order": {"agree": 0, "disagree": 0, "too_close_to_tell": 1}, "mean_difference": 0.0, "mean_absolute_difference_as_percent_of_the_mean_size": 12.3, "mean_absolute_difference_in_changes_between_members_as_percent_of_their_mean_size": 114.3}, "RPBE against r²SCAN+rVV10": {"on_each_member's_sign": {"agree": 0, "disagree": 2}, "on_each_pair's_order": {"agree": 1, "disagree": 0}, "mean_difference": 0.485, "mean_absolute_difference_as_percent_of_the_mean_size": 149.2, "mean_absolute_difference_in_changes_between_members_as_percent_of_their_mean_size": 42.9}, "ωB97M-V on a cluster against r²SCAN+rVV10": {"on_each_member's_sign": {"agree": 2, "disagree": 0}, "on_each_pair's_order": {"agree": 0, "disagree": 0, "too_close_to_tell": 1}, "mean_difference": -0.065, "mean_absolute_difference_as_percent_of_the_mean_size": 20.0, "mean_absolute_difference_in_changes_between_members_as_percent_of_their_mean_size": 71.4}}}, {"quantity": "the reaction energy, in eV", "methods_and_checks": ["Plane-wave PAW DFT on slabs in the DFT code, with no zero-point terms. A learned potential proposed the structures, r²SCAN+rVV10 converged them, and any other method is a single point on those. This sort of step missed our check against measurements. Against 3 measured activation energies of hydrides' and HCl's sticking on Si(001) and Ge(001), with zero-point terms added and the lowest of our mechanisms for each, r²SCAN+rVV10 was off by 0.33 eV on average (98% of their mean size), and too low in each. On the same structures the error was 0.26 eV (77%) in HSE06-D3(BJ), 0.21 eV (62%) in rev-vdW-DF2, 0.19 eV (57%) in RPBE. An apparent activation energy of sticking is only a rough measure of the saddle's energy from the gas. RPBE has no dispersion term, so can put a state that dispersion binds, as it does a large adsorbed molecule, far too high. The methods' agreement is therefore also counted without it. A value “on a cluster” is a hybrid's on the slab, corrected to the named method on a cluster that is cut from it, and so isn't independent of that hybrid's."], "members": [{"member": "Ge, at two bonded surface atoms (bare Ge and bare Ge)", "r²SCAN+rVV10": -1.62, "CCSD(T) on a cluster": -1.71, "HSE06-D3(BJ)": -1.75, "rev-vdW-DF2": -1.2, "RPBE": -0.78, "ωB97M-V on a cluster": -1.7}, {"member": "Si, at two bonded surface atoms (bare Si and bare Si)", "r²SCAN+rVV10": -2.36, "CCSD(T) on a cluster": -2.35, "HSE06-D3(BJ)": -2.44, "rev-vdW-DF2": -2.13, "RPBE": -1.68, "ωB97M-V on a cluster": -2.35}], "agreement": {"margin": 0.03, "all methods but CCSD(T) on a cluster and RPBE and ωB97M-V on a cluster": {"on_each_member's_sign": {"agree": 2, "disagree": 0}, "on_each_pair's_order": {"agree": 1, "disagree": 0}}, "all methods": {"on_each_member's_sign": {"agree": 2, "disagree": 0}, "on_each_pair's_order": {"agree": 1, "disagree": 0}}, "HSE06-D3(BJ) against r²SCAN+rVV10": {"on_each_member's_sign": {"agree": 2, "disagree": 0}, "on_each_pair's_order": {"agree": 1, "disagree": 0}, "mean_difference": -0.105, "mean_absolute_difference_as_percent_of_the_mean_size": 5.3, "mean_absolute_difference_in_changes_between_members_as_percent_of_their_mean_size": 6.8}, "rev-vdW-DF2 against r²SCAN+rVV10": {"on_each_member's_sign": {"agree": 2, "disagree": 0}, "on_each_pair's_order": {"agree": 1, "disagree": 0}, "mean_difference": 0.325, "mean_absolute_difference_as_percent_of_the_mean_size": 16.3, "mean_absolute_difference_in_changes_between_members_as_percent_of_their_mean_size": 25.7}, "CCSD(T) on a cluster against r²SCAN+rVV10": {"on_each_member's_sign": {"agree": 2, "disagree": 0}, "on_each_pair's_order": {"agree": 1, "disagree": 0}, "mean_difference": -0.04, "mean_absolute_difference_as_percent_of_the_mean_size": 2.5, "mean_absolute_difference_in_changes_between_members_as_percent_of_their_mean_size": 13.5}, "RPBE against r²SCAN+rVV10": {"on_each_member's_sign": {"agree": 2, "disagree": 0}, "on_each_pair's_order": {"agree": 1, "disagree": 0}, "mean_difference": 0.76, "mean_absolute_difference_as_percent_of_the_mean_size": 38.2, "mean_absolute_difference_in_changes_between_members_as_percent_of_their_mean_size": 21.6}, "ωB97M-V on a cluster against r²SCAN+rVV10": {"on_each_member's_sign": {"agree": 2, "disagree": 0}, "on_each_pair's_order": {"agree": 1, "disagree": 0}, "mean_difference": -0.035, "mean_absolute_difference_as_percent_of_the_mean_size": 2.3, "mean_absolute_difference_in_changes_between_members_as_percent_of_their_mean_size": 12.2}}}]}